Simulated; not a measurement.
{"formula": "Mg2In2Se4S", "space_group": "P-3m1", "property": "refractive index and optical absorption", "method": {"name": "r²SCAN+rVV10 by independent particles, moved to HSE06's gap, without excitons, local fields, phonons or spin–orbit coupling", "program": "dft", "known_error": "In our tests on 54 crystals with direct gaps over 1.2 eV, it missed the refractive index measured below the gap by 3% on average, while Abbe numbers were about a quarter too high, and absorption near the edge was often only half the measured."}, "notes": ["Local fields would lower the index and the absorption most for light polarised perpendicular to its layers. In our tests on four layered semiconductors, that index less the one within the layers was 0.2 to 0.6 too high, so a large birefringence may be half the real one, and a small one many times too small or of the wrong sign.", "The onsets share the error of HSE06's gap. In our tests on 150 semiconductors to which it gave 1 to 4 eV, HSE06 missed the measured gap by 0.3 eV on average, and was up to about 1 eV too narrow in ionic ones.", "The remaining notes are on the crystal's structure and ground state.", "The gap in r²SCAN+rVV10 is typically 20 to 30% too narrow, by our tests."], "caution": "Some of these results are doubtful; see the notes after them.", "values": {"refractive_index_at_long_wavelengths": 2.49, "electronic_permittivity": 6.18, "refractive_index_at_589_nm": 2.7, "refractive_index_at_589_nm_by_polarisation": {"across c": 2.57, "along c": 2.95}, "birefringence_at_long_wavelengths": 0.21, "birefringence_at_589_nm": 0.374, "abbe_number": null, "onset_of_direct_absorption_at_1_per_μm_eV": 2.12, "onset_above_band_gap_eV": 0.45, "onset_of_direct_absorption_at_10_per_μm_eV": 3.17, "direct_absorption_at_589_nm_per_μm": 0.94, "efficiency_of_an_ideal_solar_cell_0.5_μm_thick_by_direct_absorption_percent": 20.0}, "structure": {"cell": {"a": 3.977, "c": 16.321}, "sites": [["Mg", "2d", "1/3", "2/3", 0.0901], ["In", "2d", "1/3", "2/3", 0.6745], ["Se", "2d", "1/3", "2/3", 0.403], ["Se", "2d", "1/3", "2/3", 0.8271], ["S", "1a", 0, 0, 0]], "relaxed_in": "r²SCAN+rVV10", "starting_structure": "a calculated one, made by putting other elements into a structure from the Materials Project or the Crystallography Open Database and relaxing it with the learned potential PET-OMat"}, "ground_state": {"method": "r²SCAN+rVV10", "program": "dft", "energy_above_hull_meV_per_atom": 38, "magnetic_order": "none"}, "notes_on_the_results": {"notes": ["Every transition is moved up by 0.44 eV, which makes the least direct gap 1.67 eV, as in HSE06. That is also its band gap.", "The transition across r²SCAN+rVV10's least direct gap, at Γ, is allowed: its Kane energy 2|p|²/m is 1.25 eV, as a mean over polarisations (1.9 across c and 0.00 along c). That is summed over the 2 transitions within about 0.03 eV of the lowest.", "Direct absorption that is under 1 per μm, but can still matter in a thick piece, begins at the least direct gap of 1.67 eV.", "Some polarisation reaches 1 per μm at 1.90 eV, and at 2.14 eV all of them do, a spread of 0.24 eV. By axis, it is first reached at 1.90 eV across c and 2.14 eV along c.", "Up to 9 eV, the mean ε₂, smoothed, has peaks of 10 at 5.2 eV and 11 at 6.6 eV.", "Light of 589 nm lies above the direct gap, so the index there is the real part of a complex one, which we haven't tested and which can change fast with the wavelength. The mean index rises by 0.1344 from 656 to 486 nm, for an Abbe number of 12.7, which doesn't count, since the crystal absorbs at or near those wavelengths.", "Sunlight (AM1.5G) offers 23.3 mA/cm² above the band gap of 1.67 eV, of which a film 500 nm thick on a mirror, with no reflection at its front, absorbs 15.9. With only the radiative loss of a perfect absorber with that gap, a film's efficiency would be 20.0%.", "Spin–orbit coupling, which is left out, narrows the least direct gap by 0.13 eV, and may move the onsets by as much."]}, "run_times": {"this_property": ["HSE06 single point with band energies (9 atoms, 98 k-points, bands at 3 k-points): 36 s on 16 vCPUs (AMD EPYC).", "r²SCAN+rVV10 single point with independent-particle optics, 2 runs (9 atoms, 98 k-points): 18 s (1 k-point for the optics, 14 empty bands) and 3.7 min (42 empty bands) on 4 vCPUs (AMD EPYC).", "Together these used 26 vCPU-minutes."]}}